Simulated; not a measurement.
{"formula": "Sc3PdAu2", "space_group": "P4/mmm", "property": "Bader charges", "method": {"name": "r²SCAN, with Bader's analysis of the density", "program": "our DFT code", "known_error": "In our tests on over 100 crystals, our DFT code's and VASP's mean charges of an element differed by 0.01 e in the median, and by about 0.3 e at most, in perchlorates, where our DFT code's match a calculation with all the electrons."}, "notes": ["A Bader charge is not an oxidation state: in a salt it's usually smaller, and in an alloy it also counts how the atoms share the space.", "Our own script averages the atoms' charges, and gives any maximum of the density on a bond between two like atoms of a non-metal or metalloid to those atoms.", "Electrons between the atoms, as in an electride, count as an atom's unless the density has a maximum there.", "The values leave out spin–orbit coupling."], "values": {"mean_charges_e": {"Sc": 1.64, "Pd": -1.61, "Au": -1.66}, "mean_basin_volumes_Å3": {"Sc": 11.0, "Pd": 25.3, "Au": 27.5}}, "structure": {"cell": {"a": 3.36, "c": 10.033}, "sites": [["Sc", "1a", 0, 0, 0], ["Sc", "2g", 0, 0, 0.3398], ["Pd", "1d", 0.5, 0.5, 0.5], ["Au", "2h", 0.5, 0.5, 0.1722]], "relaxed_in": "r²SCAN", "starting_structure": "a calculated one from the Alexandria database"}, "ground_state": {"method": "r²SCAN", "program": "our DFT code", "energy_above_hull_meV_per_atom": 6, "magnetic_order": "none"}, "run_times": {"this_property": ["Our DFT code, r²SCAN single point with Bader charges (6 atoms, 768 k-points): 18 s on 4 vCPUs (AMD EPYC)."]}}